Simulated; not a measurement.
{"material": "amorphous In₅₅Si₂₅Al₁₃Zn₇ oxide", "nominal_atomic_percent": {"Al": 5.02, "In": 21.24, "O": 61.39, "Si": 9.65, "Zn": 2.7}, "how_its_cells_were_made": "The learned potential PET-MAD-S 1.6 cooled 6 melts of about 99 atoms (starting temperature 3300 to 4200 K) at 81 to 220 K/ps, with its pressure corrected to DFT's, to 45% of their starting temperature, and then to 300 K in a few ps. VASP, in r²SCAN+rVV10 without spin, then relaxed each glass's atoms and volume at 0 K. Springs kept the hot anions from pairing. So fast a quench leaves more disorder than a real glass has, and the composition may really crystallise or unmix.", "cell": "Number 6 of 6. One cell's values scatter about the glass's.", "atoms_in_the_cell": {"Al": 5, "In": 21, "O": 60, "Si": 9, "Zn": 3}, "structure": {"method": "A learned potential's quench, last relaxed in r²SCAN+rVV10 by our DFT code.", "cubic_cell_side_angstrom": 10.864, "positions_angstrom": {"Al": [[4.44, 7.19, 0.55], [2.95, 10.74, 4.63], [6.6, 9.41, 0.29], [0.53, 2.24, 7.07], [7.64, 6.3, 0.15]], "In": [[8.01, 3.08, 7.79], [5.49, 5.0, 2.66], [8.63, 0.85, 10.42], [10.55, 5.98, 10.42], [0.74, 10.32, 9.06], [6.24, 8.12, 6.25], [7.58, 2.84, 3.82], [1.92, 3.0, 10.07], [5.0, 2.09, 10.15], [8.5, 5.81, 4.83], [5.61, 3.84, 6.18], [2.38, 3.39, 4.33], [8.98, 10.63, 6.95], [3.54, 10.38, 0.19], [5.53, 8.35, 3.34], [9.31, 7.74, 2.0], [5.06, 5.26, 9.12], [10.47, 3.72, 2.02], [0.91, 6.18, 4.2], [5.97, 10.67, 8.18], [10.76, 0.98, 4.11]], "O": [[6.98, 2.25, 10.49], [9.77, 9.16, 8.32], [9.14, 2.71, 0.68], [9.19, 4.12, 3.7], [5.82, 6.05, 0.07], [9.9, 7.24, 3.96], [0.19, 7.69, 0.74], [4.68, 5.6, 7.02], [7.22, 2.4, 5.92], [2.94, 0.41, 6.32], [9.11, 5.78, 1.22], [6.07, 3.69, 8.24], [4.83, 8.94, 7.72], [7.6, 10.69, 1.08], [3.84, 3.79, 10.08], [6.47, 4.64, 4.46], [2.09, 2.47, 7.9], [8.46, 5.04, 6.94], [7.76, 7.67, 7.49], [4.13, 7.17, 9.5], [8.01, 1.02, 8.39], [7.86, 4.67, 10.18], [1.22, 4.53, 3.06], [10.83, 0.7, 7.6], [4.04, 3.55, 2.84], [6.93, 3.8, 1.77], [2.76, 7.38, 7.21], [4.47, 9.96, 4.23], [7.4, 7.92, 1.09], [5.43, 10.82, 10.17], [9.64, 10.39, 5.11], [4.52, 7.44, 5.21], [4.97, 8.9, 0.87], [1.92, 9.66, 1.27], [7.11, 7.36, 4.49], [1.33, 10.29, 4.25], [4.55, 1.43, 8.12], [1.48, 7.82, 3.08], [5.78, 1.68, 3.52], [0.62, 4.21, 0.12], [10.65, 5.5, 5.81], [10.37, 10.75, 10.64], [6.85, 10.23, 6.35], [9.64, 9.75, 2.49], [7.05, 9.88, 3.42], [2.04, 0.94, 10.33], [8.76, 7.14, 9.86], [0.78, 2.42, 5.37], [10.21, 3.42, 7.67], [10.81, 5.87, 8.42], [2.67, 5.51, 5.23], [3.79, 2.88, 5.96], [8.67, 1.18, 3.18], [2.7, 7.15, 0.74], [0.53, 1.83, 2.35], [2.57, 9.3, 9.16], [4.27, 1.38, 1.24], [4.72, 6.78, 2.32], [7.39, 9.33, 9.51], [3.12, 1.39, 3.67]], "Si": [[3.36, 1.75, 7.07], [10.1, 5.06, 7.25], [3.53, 8.22, 8.39], [3.61, 6.48, 6.12], [8.46, 8.29, 8.78], [8.24, 10.59, 2.62], [1.62, 8.04, 1.49], [4.36, 1.93, 2.76], [7.74, 3.48, 0.4]], "Zn": [[6.08, 0.17, 4.73], [10.77, 9.01, 4.22], [0.72, 0.38, 1.18]]}}, "density": {"method": "The volume that VASP's r²SCAN+rVV10 gave after the learned potential's quench.", "known_error": "It was 4% from the measured density (root mean square) in 45 oxide glasses and dense films.", "g_per_cm3": 5.12}, "thermal_conductivity": {"method": "Calculated by the harmonic theory of Allen and Feldman, in r²SCAN+rVV10 without spin, by our plane-wave PAW DFT code. That relaxed the cell's atoms again at its volume, to 0.003 eV/Å, and found its force constants by perturbation theory, at 500 eV and Γ. They were interpolated to 4×4×4 wavevectors, with the long-ranged forces of the Born charges. A mode's diffusivity sums its couplings to the others by the heat flux, and we gave that sum's delta function a Gaussian's standard deviation of 1.2 meV, which is four spacings of the lower half of the modes. The modes have Bose–Einstein statistics, and the structure is frozen at every temperature. Anharmonicity, the long free paths of sound waves, any electrons' heat and a film's interfaces are left out.", "known_error": "It usually reads low, and it failed its check on films. For about 55 bulk oxide glasses at room temperature, it gave a median 0.8 of the measured value, and 0.65 to 1.1 for eight in ten. About a quarter of those were measured as diffusivities, which we multiplied by our own heat capacities. For 19 oxide and nitride films the median was 0.8 too, but that range was 0.5 to 1.6, and it predicted the changes between one laboratory's films no better than assuming none. In–Zn and In–Ga–Zn oxides read 0.45 to 0.75, and no oxide of Hf or Zr could be checked. Other temperatures are nearly unchecked, and the cold values can be much lower still, as Si₃N₄'s was at 100 K.", "at_300_k_w_per_m_k": 0.658, "along_x_y_and_z_at_300_k_w_per_m_k": [0.653, 0.663, 0.66], "by_temperature_w_per_m_k": {"100 K": 0.384, "150 K": 0.495, "200 K": 0.57, "250 K": 0.622, "300 K": 0.658, "400 K": 0.705, "500 K": 0.732, "600 K": 0.748}}, "dielectric_response": {"method": "Perturbation theory in r²SCAN+rVV10 by our DFT code, on a shifted 2×2×2 mesh, with the ions' part from the harmonic modes at Γ. One soft mode can dominate that part in a cell.", "known_error": "These weren't themselves checked against measurements. In 356 oxide cells both constants were a median 2% above those of a method in VASP, whose static constant erred by about 25% against measured oxides. That one was 1.6 to 1.8 times too high for five of nine films with much La or Zr, and only 0.4 to 0.6 of the four highest measured constants, those of Nb₂O₅, SrTa₂O₆, LaLuO₃ and a bismuth borate.", "electronic_dielectric_constant": 3.49, "static_dielectric_constant": 10.5, "mean_born_charges_e": {"Al": 2.83, "In": 3.16, "O": -1.93, "Si": 3.23, "Zn": 2.09}}, "notes_on_the_results": {"remarks": ["1 of the 6 melts showed Bragg peaks at first, and ended amorphous only when cooled again, faster."]}, "run_times": ["r²SCAN+rVV10 relaxation, perturbation theory with a field and Allen–Feldman sums in our DFT code (98 atoms): 588 s on 16 vCPUs (AMD EPYC)."]}